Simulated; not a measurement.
{"formula": "TiPd3In2", "space_group": "P4/mmm", "property": "Bader charges", "method": {"name": "r²SCAN, with Bader's analysis of the density", "program": "our DFT code", "known_error": "In our tests on over 100 crystals, our DFT code's and VASP's mean charges of an element differed by 0.01 e in the median, and by about 0.3 e at most, in perchlorates, where our DFT code's match a calculation with all the electrons."}, "notes": ["Sites are numbered by element in the order of the structure's list, and are given only where an element's atoms differ by 0.05 e or more.", "A Bader charge is not an oxidation state: in a salt it's usually smaller, and in an alloy it also counts how the atoms share the space.", "Our own script averages the atoms' charges, and gives any maximum of the density on a bond between two like atoms of a non-metal or metalloid to those atoms.", "Electrons between the atoms, as in an electride, count as an atom's unless the density has a maximum there."], "caution": "The crystal's structure or ground state is in some doubt; see the notes after the results.", "structure": {"cell": {"a": 3.282, "c": 9.412}, "sites": [["Ti", "1a", 0, 0, 0], ["Pd", "1d", 0.5, 0.5, 0.5], ["Pd", "2h", 0.5, 0.5, 0.1476], ["In", "2g", 0, 0, 0.3272]], "relaxed_in": "r²SCAN", "starting_structure": "a calculated one from the Alexandria database"}, "values": {"mean_charges_e": {"Ti": 1.54, "Pd": -0.85, "In": 0.51}, "charges_of_unlike_sites_e": {"Pd1": -0.64, "Pd2": -0.96}, "mean_basin_volumes_Å3": {"Ti": 9.8, "Pd": 19.2, "In": 17.0}}, "ground_state": {"method": "r²SCAN", "program": "our DFT code", "energy_above_hull_meV_per_atom": 13, "magnetic_order": "none"}, "notes_on_the_results": {"notes": ["The remaining notes are on the crystal's structure and ground state.", "Another structure of this formula, one from Alexandria in space group Cmmm, lies 9 meV per atom below the crystal."]}, "run_times": {"this_property": ["Our DFT code, r²SCAN single point with Bader charges (6 atoms, 864 k-points): 17 s on 4 vCPUs (AMD EPYC)."]}}